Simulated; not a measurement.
{"material": "amorphous SiO₂/largely crystalline HfO₂ with an oxide layer of 50% Be and 50% V", "family": "dipole layers between amorphous silica and largely crystalline hafnia", "design": {"dopant": "V", "codopant": "Be", "share": 50}, "added_cations_1e14_per_cm2": {"Be": 3.63, "V": 3.63}, "method": "Learned potentials made this structure. NEP89 quenched the two films, and PET-MAD relaxed them, and then, with every mass set to 25 u, melted the middle of the stack at 5000 K, held it at 3200 K for 4.5 ps, cooled it to 1400 K in 9 ps and then to 100 K, and relaxed it. r²SCAN at 500 eV (PAW, Γ point, dipole correction) then relaxed it for up to 12 steps, towards 0.12 eV/Å. Atoms tagged 0 stayed where the potentials put them, and those tagged 2 moved as one body. The undoped stacks' and crystalline oxides' values were calculated beforehand in the DFT code, with the same PAW files. A threshold shift is the vacuum step of a blank, which is the same stack with a layer of HfO₂, less this stack's.", "check_against_measurements": "This method missed its check: for six elements, differences between mean shifts were 0.32 V off, where 0.25 was allowed and predicting no change gives 0.44. That supports a large change's direction, and not its size. The other quantities are unchecked. No measured shift was compared for Be. No measured shift was compared for V.", "limits": "There is no silicon channel, gate metal or fixed charge, and the layer was put at the interface by hand. The potentials have no explicit long-range electrostatics. PET-MAD's energies favour large dipoles more than r²SCAN's do, so it probably exaggerates differences between layers. The slab's free faces can set its gap. The melt's height is fixed by an assumed volume for each oxide, which the added thickness mostly repeats.", "note": "This is one small glass. Its step scatters from glass to glass by 0.6 to 1.2 V, depending on the layer, so only the mean of many is a prediction. A state's shares are as the DFT code divides it among the atoms, and another division would give other shares.", "zero_of_the_shifts": "The blank only adds HfO₂ to HfO₂, which should shift nothing, yet its vacuum step lies 0.26 ± 0.05 V from that of the stack with no layer, for an unknown cause. So the zero of these shifts is unsure by about that much, and those from the blank were mostly more negative than the measured ones.", "threshold_shift_of_all_cells_V": {"mean": 0.004, "standard_error": 0.084, "cells": 123, "mean_from_the_stack_with_no_layer": 0.261}, "r2SCAN": {"vacuum_step_hafnia_less_silica_eV": -0.647, "slab_gap_eV": 2.401, "highest_filled_state_shares": {"O": 0.95, "Si": 0.0, "Hf": 0.03, "Be": 0.01, "V": 0.01}, "lowest_empty_state_shares": {"O": 0.28, "Si": 0.01, "Hf": 0.02, "Be": 0.01, "V": 0.69}, "threshold_shift_V": 0.193, "largest_force_left_eV_per_angstrom": 0.082, "dopants": {"Be": {"effective_coordination_number": 3.49, "oxygen_bond_angstrom": 1.609, "share_of_its_oxygens_on_Si": 0.13, "share_of_its_oxygens_on_Hf": 0.87}, "V": {"effective_coordination_number": 3.95, "oxygen_bond_angstrom": 1.726, "share_of_its_oxygens_on_Si": 0.38, "share_of_its_oxygens_on_Hf": 0.5}}, "Si_O_Si_bridges": 42, "oxygens_on_one_Si": 12, "O_O_bonds": 0}, "structure_from_the_learned_potentials": {"cell_angstrom": [10.5, 10.5, 29.0], "elements": "O O Si Si Si O O O Si O O Si O O Si O Si O Si Si O O O O O Si O Si O O O O Si O Si Si O O Si O O O O Si O O O O O O Si O O Si O O O O O O Si O Si O Si Si O O O Si Si O O O O O O O Hf O O Hf O Hf O Hf Hf O Hf O Hf Hf O O Hf O O O Hf O O O O O O Hf O O Hf O O Hf O O Hf O Hf O Hf O Hf Hf Hf O Hf O Hf O O O Hf O O O O O O O O O Hf O O Hf O Be V O O V Be Be O O O O O O O O O Be V O O V", "tags": "1110001110011001101110100001111000000010001001111010111100111110101110002211112111212211122112112221222112211121111121111221221112121211221111121111111111111111111111", "positions_angstrom": [[2.944, 5.835, 11.574], [9.609, 0.328, 10.898], [1.171, 3.117, 11.538], [5.177, 0.056, 6.866], [10.236, 8.836, 7.252], [8.065, 0.122, 8.565], [10.312, 2.417, 11.971], [0.637, 6.91, 12.063], [6.424, 0.546, 12.407], [1.141, 4.42, 7.646], [4.697, 5.555, 5.685], [10.265, 0.828, 12.299], [8.369, 1.511, 16.001], [2.021, 5.082, 5.281], [1.091, 3.98, 6.079], [6.554, 4.822, 14.615], [0.238, 7.621, 13.468], [6.965, 6.523, 6.829], [9.058, 9.982, 9.676], [4.634, 4.038, 9.226], [1.39, 6.503, 9.509], [5.476, 10.496, 8.429], [7.809, 6.765, 9.193], [4.266, 1.364, 6.467], [8.49, 2.088, 6.836], [3.159, 6.142, 5.811], [2.283, 10.496, 5.495], [5.083, 9.929, 9.858], [0.244, 0.257, 15.991], [2.064, 2.188, 10.528], [3.126, 4.562, 9.215], [9.384, 10.019, 6.456], [2.674, 8.983, 6.009], [4.204, 9.258, 6.587], [2.622, 1.268, 6.479], [8.585, 3.684, 6.492], [8.774, 4.814, 7.673], [2.877, 6.382, 7.398], [3.004, 1.407, 9.457], [6.706, 0.15, 6.26], [2.934, 7.616, 5.127], [1.292, 8.655, 6.841], [9.793, 5.634, 17.026], [8.154, 0.487, 6.987], [1.854, 2.555, 5.901], [8.084, 8.986, 10.442], [4.336, 2.419, 9.241], [5.192, 1.133, 13.341], [5.236, 4.755, 10.578], [9.471, 7.399, 7.059], [4.371, 5.209, 11.899], [7.084, 4.106, 5.902], [5.58, 8.343, 9.961], [9.806, 1.274, 15.205], [5.919, 0.255, 10.931], [0.132, 2.707, 15.059], [10.009, 3.853, 5.646], [5.543, 4.683, 8.049], [7.359, 8.829, 17.174], [5.05, 6.395, 12.814], [7.099, 7.746, 10.256], [5.08, 6.965, 15.529], [7.815, 8.271, 12.919], [2.164, 1.002, 8.039], [1.419, 5.97, 11.05], [2.068, 5.464, 8.462], [9.432, 0.743, 13.711], [3.532, 10.45, 10.033], [0.77, 4.507, 10.831], [8.352, 6.4, 7.691], [6.032, 5.204, 6.575], [10.206, 9.215, 8.833], [9.391, 3.229, 22.228], [1.885, 10.09, 21.609], [10.003, 1.66, 20.356], [9.89, 3.103, 18.364], [7.265, 7.204, 11.787], [5.945, 2.561, 15.332], [3.327, 8.49, 22.058], [7.185, 3.844, 17.201], [7.692, 4.325, 20.243], [5.395, 8.479, 16.954], [9.969, 8.574, 23.873], [5.858, 3.61, 20.881], [1.916, 1.495, 23.534], [3.096, 1.454, 21.871], [4.413, 0.989, 15.377], [5.122, 5.662, 20.964], [6.105, 3.041, 13.451], [4.145, 3.272, 22.024], [8.702, 1.311, 22.023], [0.627, 10.358, 19.906], [7.535, 9.057, 20.097], [6.826, 4.646, 22.769], [5.918, 10.336, 20.919], [3.115, 0.844, 16.962], [9.782, 6.924, 21.987], [7.228, 7.637, 23.799], [5.953, 6.51, 22.848], [9.641, 0.053, 18.519], [9.896, 10.065, 21.733], [1.52, 3.446, 21.735], [1.996, 8.542, 23.688], [6.859, 1.845, 21.282], [7.307, 1.919, 12.363], [0.642, 6.816, 23.448], [1.739, 6.705, 21.749], [2.1, 1.632, 19.999], [6.128, 7.274, 19.829], [2.501, 5.03, 20.045], [1.908, 4.921, 23.757], [1.894, 9.713, 16.427], [1.866, 6.181, 17.839], [5.494, 1.437, 17.387], [3.706, 1.91, 18.541], [5.115, 9.14, 19.085], [8.735, 5.133, 21.989], [4.824, 3.626, 19.136], [0.985, 3.42, 19.646], [2.982, 2.656, 15.088], [8.726, 8.713, 18.508], [3.039, 5.066, 22.049], [0.527, 3.278, 23.428], [5.392, 9.848, 15.595], [8.398, 8.433, 22.394], [9.911, 1.313, 23.716], [1.262, 6.762, 19.704], [10.272, 5.192, 19.923], [2.022, 9.883, 18.597], [7.395, 10.227, 22.392], [3.701, 5.101, 18.068], [9.932, 5.104, 23.769], [3.386, 8.489, 17.195], [5.412, 8.281, 21.611], [7.458, 6.785, 21.416], [7.941, 6.711, 18.789], [3.957, 6.657, 23.109], [4.323, 10.414, 22.296], [0.002, 8.326, 19.623], [4.596, 1.22, 20.216], [8.628, 4.776, 18.528], [2.955, 8.0, 20.076], [1.834, 3.606, 12.954], [0.703, 10.163, 23.322], [9.394, 8.439, 13.053], [3.334, 8.898, 18.773], [7.114, 2.047, 17.145], [5.125, 6.582, 18.261], [1.208, 0.195, 12.503], [5.981, 6.426, 14.279], [5.938, 4.061, 16.056], [9.324, 1.642, 18.863], [0.474, 8.021, 16.741], [2.347, 3.372, 18.136], [7.722, 1.686, 18.639], [2.844, 10.37, 14.698], [10.394, 6.516, 14.614], [1.369, 8.554, 14.095], [7.077, 9.696, 12.978], [1.752, 5.042, 15.51], [4.561, 4.448, 16.515], [1.888, 9.919, 13.586], [0.565, 6.373, 16.278], [7.33, 7.485, 14.283], [4.481, 3.893, 12.808], [1.66, 3.524, 14.701]]}, "structure_after_r2SCAN": {"cell_angstrom": [10.5, 10.5, 29.0], "elements": "O O Si Si Si O O O Si O O Si O O Si O Si O Si Si O O O O O Si O Si O O O O Si O Si Si O O Si O O O O Si O O O O O O Si O O Si O O O O O O Si O Si O Si Si O O O Si Si O O O O O O O Hf O O Hf O Hf O Hf Hf O Hf O Hf Hf O O Hf O O O Hf O O O O O O Hf O O Hf O O Hf O O Hf O Hf O Hf O Hf Hf Hf O Hf O Hf O O O Hf O O O O O O O O O Hf O O Hf O Be V O O V Be Be O O O O O O O O O Be V O O V", "tags": "1110001110011001101110100001111000000010001001111010111100111110101110002211112111212211122112112221222112211121111121111221221112121211221111121111111111111111111111", "positions_angstrom": [[2.957, 5.5, 11.651], [9.589, 0.108, 10.982], [1.169, 2.854, 11.673], [5.177, 0.056, 6.866], [10.236, 8.836, 7.252], [8.065, 0.122, 8.565], [10.363, 2.084, 12.144], [0.684, 6.585, 12.231], [6.357, 0.155, 12.516], [1.141, 4.42, 7.646], [4.697, 5.555, 5.685], [10.271, 0.482, 12.408], [8.303, 0.954, 16.119], [2.021, 5.082, 5.281], [1.091, 3.98, 6.079], [6.461, 4.291, 14.801], [0.131, 7.14, 13.654], [6.965, 6.523, 6.829], [9.012, 9.902, 9.685], [4.632, 3.968, 9.198], [1.374, 6.326, 9.642], [5.476, 10.496, 8.429], [7.806, 6.682, 9.19], [4.266, 1.364, 6.467], [8.49, 2.088, 6.836], [3.159, 6.142, 5.811], [2.283, 10.496, 5.495], [5.059, 9.819, 9.817], [0.171, -0.276, 16.137], [2.077, 2.002, 10.612], [3.14, 4.524, 9.158], [9.384, 10.019, 6.456], [2.674, 8.983, 6.009], [4.204, 9.258, 6.587], [2.622, 1.268, 6.479], [8.585, 3.684, 6.492], [8.774, 4.814, 7.673], [2.877, 6.382, 7.398], [3.003, 1.325, 9.466], [6.706, 0.15, 6.26], [2.934, 7.616, 5.127], [1.292, 8.655, 6.841], [9.662, 5.03, 17.211], [8.154, 0.487, 6.987], [1.854, 2.555, 5.901], [8.002, 8.89, 10.378], [4.308, 2.352, 9.226], [5.105, 0.646, 13.473], [5.241, 4.569, 10.591], [9.471, 7.399, 7.059], [4.376, 4.836, 11.949], [7.084, 4.106, 5.902], [5.524, 8.222, 9.843], [9.751, 0.748, 15.336], [5.86, 0.004, 11.013], [0.096, 2.178, 15.188], [10.009, 3.853, 5.646], [5.543, 4.683, 8.049], [7.232, 8.0, 17.36], [5.065, 5.932, 12.964], [7.031, 7.645, 10.221], [4.982, 6.398, 15.703], [7.703, 7.861, 13.002], [2.164, 1.002, 8.039], [1.427, 5.689, 11.153], [2.068, 5.464, 8.462], [9.418, 0.303, 13.802], [3.515, 10.342, 9.973], [0.742, 4.24, 10.966], [8.352, 6.4, 7.691], [6.032, 5.204, 6.575], [10.206, 9.215, 8.833], [9.23, 2.452, 22.426], [1.724, 9.313, 21.808], [9.863, 0.896, 20.542], [9.781, 2.369, 18.555], [7.128, 7.024, 11.721], [5.849, 1.997, 15.505], [3.167, 7.713, 22.256], [7.077, 3.217, 17.379], [7.543, 3.556, 20.416], [5.246, 7.87, 17.182], [9.809, 7.796, 24.071], [5.703, 2.828, 21.059], [1.755, 0.718, 23.732], [2.936, 0.676, 22.07], [4.361, 0.382, 15.529], [4.971, 4.887, 21.162], [5.967, 2.568, 13.629], [3.984, 2.495, 22.222], [8.542, 0.534, 22.222], [0.478, 9.603, 20.088], [7.369, 8.297, 20.294], [6.666, 3.869, 22.967], [5.757, 9.573, 21.129], [3.04, 0.186, 17.082], [9.621, 6.146, 22.185], [7.068, 6.859, 23.998], [5.792, 5.733, 23.046], [9.464, -0.701, 18.716], [9.735, 9.288, 21.931], [1.36, 2.668, 21.933], [1.836, 7.764, 23.886], [6.713, 1.067, 21.462], [7.238, 1.53, 12.573], [0.481, 6.039, 23.646], [1.578, 5.928, 21.948], [1.965, 0.892, 20.204], [5.967, 6.511, 20.034], [2.346, 4.272, 20.234], [1.747, 4.144, 23.956], [1.793, 9.093, 16.503], [1.717, 5.49, 18.042], [5.403, 0.823, 17.549], [3.563, 1.164, 18.741], [4.966, 8.445, 19.277], [8.575, 4.356, 22.187], [4.666, 2.891, 19.315], [0.859, 2.663, 19.838], [2.924, 2.081, 15.174], [8.567, 7.953, 18.723], [2.878, 4.289, 22.247], [0.367, 2.501, 23.627], [5.326, 9.24, 15.809], [8.237, 7.656, 22.592], [9.751, 0.536, 23.914], [1.113, 6.007, 19.914], [10.132, 4.444, 20.126], [1.885, 9.236, 18.747], [7.234, 9.449, 22.59], [3.556, 4.384, 18.244], [9.771, 4.327, 23.967], [3.227, 7.836, 17.336], [5.252, 7.504, 21.809], [7.295, 6.016, 21.622], [7.793, 5.957, 19.036], [3.797, 5.88, 23.308], [4.163, 9.637, 22.494], [-0.131, 7.575, 19.793], [4.464, 0.488, 20.422], [8.528, 4.066, 18.734], [2.78, 7.286, 20.252], [1.833, 3.294, 13.106], [0.543, 9.386, 23.52], [9.284, 7.919, 13.168], [3.126, 8.19, 18.927], [7.019, 1.422, 17.279], [4.928, 5.898, 18.471], [1.181, -0.227, 12.616], [5.915, 5.908, 14.461], [5.837, 3.46, 16.247], [9.197, 0.903, 19.046], [0.404, 7.393, 16.89], [2.219, 2.623, 18.321], [7.613, 1.026, 18.768], [2.814, 9.789, 14.797], [10.362, 5.962, 14.744], [1.168, 8.155, 14.337], [7.024, 9.312, 13.075], [1.686, 4.456, 15.733], [4.453, 3.847, 16.681], [1.778, 9.457, 13.728], [0.465, 5.753, 16.47], [7.225, 6.997, 14.318], [4.47, 3.448, 12.743], [1.618, 2.996, 14.833]]}, "run_times": ["melt and quench of 2 cells with the learned potential PET-MAD, 64 runs (166 atoms): 1,975 to 5,824 s each on 4 vCPUs (AMD EPYC, Intel Xeon).", "r²SCAN relaxation, 127 runs (166 atoms): 112 to 1,187 s each on 16 vCPUs (AMD EPYC, Intel Xeon).", "HSE06 single point, 4 runs (166 atoms): 580 to 856 s each on 16 vCPUs (AMD EPYC, Intel Xeon)."]}